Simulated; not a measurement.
{"material": "amorphous Ta₀.₇Al₀.₃O₁.₈₉N₀.₂₁ on 4H-SiC", "family": "amorphous insulators on GaN and silicon carbide", "design": {"channel": "4H-SiC", "host": "Ta", "guest": "Al", "share": 0.3, "nitrogen": 0.1}, "what": "one periodic stack of amorphous Ta₀.₇Al₀.₃O₁.₈₉N₀.₂₁ and 4H-SiC(0001), with two interfaces", "formula": "Al9Ta21C120H24N8O66Si120", "method": "Quenched from the melt with the learned potential PET-MAD, and partly relaxed in r²SCAN with the channel's inner planes held. The barriers use this stack's line-up, HSE06 edges for the channel, and dielectric-dependent PBE0 edges for the vibrating glass. The channel is two mirrored halves, whose backs are capped with hydrogen and face each other across a gap.", "check_against_measurements": {"summary": "Barriers for holes were compared with 18 photoemission values from three groups, mostly of simple oxides on GaN. A change of insulator within one group's values was 0.63 eV off, against 1.03 eV for predicting no change, but among the metal oxides alone it was hardly better than predicting no change. Barriers for electrons failed the same check (1.6 eV off, no better than no change), and oxynitrides, the interface's own dipole and the other properties are unchecked.", "properties": {"barrier for holes": {"bar": "missed, with an error in a change of 0.63 eV, where 0.5 was allowed and predicting no change gives 1.03", "least_change_taken_as_resolved": "0.65 eV"}}, "failed": {"barrier for electrons": "an error in a change of 1.63 eV, against a bar of 0.50 and 1.60 for predicting no change"}}, "known_limit": "Against 12 measured cases on GaN and SiC, ten of this method's conduction edges were within about 0.8 eV, as often high as low. MgO's was about 3 eV too low, and that of an oxide of Al and Ti 1.5 eV too high. So a change in the barrier for electrons between insulators was no better than predicting none.", "caveats": ["By our own rule, a cell is partly crystallised if its cations' strongest Bragg peak is over half a perfect crystal's. Glassy ones have 0.15 to 0.4 of it, and some lie between.", "The hybrid's gaps of these glasses can miss those of real films by about 2 eV either way. Silica's is 9.9 eV against a measured 8.9 (Afanas'ev and Stesmans, 2000), and MgO's barriers on GaN are 2.3 eV for holes and 0.1 for electrons, against a measured 1.2 and 2.8 (Supardan and colleagues, 2019)."], "quench_ps": 13.8, "partly_crystallised": false, "strongest_bragg_peak_of_the_cations": 0.26, "barriers_ev": {"electrons": 0.698, "holes": 1.44}, "r2scan_gap_at_one_k_point_ev": 1.746, "largest_force_left_ev_angstrom": 0.166, "structure_from_learned_potential": {"lattice_angstrom": [[9.228, 5.328, 0.0], [-9.228, 5.328, 0.0], [0.0, 0.0, 45.111]], "sites_fractional": [["Si", 0.9988, 0.5032, 0.6059], ["Si", 0.1694, 0.8365, 0.606], ["Si", 0.9977, 0.9985, 0.6075], ["Si", 0.1615, 0.3336, 0.6082], ["Si", 0.3346, 0.6704, 0.6076], ["Si", 0.3328, 0.1711, 0.6085], ["Si", 0.5014, 0.5059, 0.6077], ["Si", 0.6686, 0.8395, 0.6106], ["Si", 0.4992, 0.0037, 0.6075], ["Si", 0.6667, 0.3389, 0.6062], ["Si", 0.8324, 0.6681, 0.6063], ["Si", 0.832, 0.1702, 0.6072], ["C", 0.1685, 0.6692, 0.5932], ["C", 0.3343, 0.0059, 0.5935], ["C", 0.1652, 0.1676, 0.5947], ["C", 0.3319, 0.5014, 0.5948], ["C", 0.5016, 0.8367, 0.5941], ["C", 0.498, 0.3369, 0.5939], ["C", 0.6671, 0.6728, 0.594], ["C", 0.8326, 0.0027, 0.5945], ["C", 0.6659, 0.17, 0.5938], ["C", 0.8328, 0.5032, 0.5923], ["C", 0.0005, 0.8342, 0.5936], ["C", 0.9978, 0.3345, 0.5927], ["Si", 0.1674, 0.667, 0.5514], ["Si", 0.3338, 0.0015, 0.5517], ["Si", 0.1664, 0.1667, 0.5522], ["Si", 0.333, 0.5003, 0.5521], ["Si", 0.5006, 0.8337, 0.5521], ["Si", 0.4992, 0.3338, 0.5518], ["Si", 0.6664, 0.6682, 0.552], ["Si", 0.8327, 0.0001, 0.5521], ["Si", 0.6667, 0.1672, 0.5517], ["Si", 0.8331, 0.5004, 0.5511], ["Si", 0.9999, 0.8334, 0.5516], ["Si", 0.9994, 0.333, 0.5514], ["C", 0.1667, 0.5, 0.5378], ["C", 0.3333, 0.8333, 0.5378], ["C", 0.1667, 1.0, 0.5378], ["C", 0.3333, 0.3333, 0.5378], ["C", 0.5, 0.6667, 0.5378], ["C", 0.5, 0.1667, 0.5378], ["C", 0.6667, 0.5, 0.5378], ["C", 0.8333, 0.8333, 0.5378], ["C", 0.6667, 1.0, 0.5378], ["C", 0.8333, 0.3333, 0.5378], ["C", 0.0, 0.6667, 0.5378], ["C", 0.0, 0.1667, 0.5378], ["Si", 0.1667, 0.5, 0.4959], ["Si", 0.3333, 0.8333, 0.4959], ["Si", 0.1667, 1.0, 0.4959], ["Si", 0.3333, 0.3333, 0.4959], ["Si", 0.5, 0.6667, 0.4959], ["Si", 0.5, 0.1667, 0.4959], ["Si", 0.6667, 0.5, 0.4959], ["Si", 0.8333, 0.8333, 0.4959], ["Si", 0.6667, 1.0, 0.4959], ["Si", 0.8333, 0.3333, 0.4959], ["Si", 0.0, 0.6667, 0.4959], ["Si", 0.0, 0.1667, 0.4959], ["C", 0.1667, 0.6667, 0.4819], ["C", 0.3333, 0.0, 0.4819], ["C", 0.1667, 0.1667, 0.4819], ["C", 0.3333, 0.5, 0.4819], ["C", 0.5, 0.8333, 0.4819], ["C", 0.5, 0.3333, 0.4819], ["C", 0.6667, 0.6667, 0.4819], ["C", 0.8333, 0.0, 0.4819], ["C", 0.6667, 0.1667, 0.4819], ["C", 0.8333, 0.5, 0.4819], ["C", 0.0, 0.8333, 0.4819], ["C", 0.0, 0.3333, 0.4819], ["Si", 0.1667, 0.6667, 0.44], ["Si", 0.3333, 0.0, 0.44], ["Si", 0.1667, 0.1667, 0.44], ["Si", 0.3333, 0.5, 0.44], ["Si", 0.5, 0.8333, 0.44], ["Si", 0.5, 0.3333, 0.44], ["Si", 0.6667, 0.6667, 0.44], ["Si", 0.8333, 0.0, 0.44], ["Si", 0.6667, 0.1667, 0.44], ["Si", 0.8333, 0.5, 0.44], ["Si", 0.0, 0.8333, 0.44], ["Si", 0.0, 0.3333, 0.44], ["C", 1.0, 0.5, 0.4262], ["C", 0.1667, 0.8333, 0.4262], ["C", 0.0, 0.0, 0.4262], ["C", 0.1667, 0.3333, 0.4262], ["C", 0.3333, 0.6667, 0.4262], ["C", 0.3333, 0.1667, 0.4262], ["C", 0.5, 0.5, 0.4262], ["C", 0.6667, 0.8333, 0.4262], ["C", 0.5, 1.0, 0.4262], ["C", 0.6667, 0.3333, 0.4262], ["C", 0.8333, 0.6667, 0.4262], ["C", 0.8333, 0.1667, 0.4262], ["Si", 1.0, 0.5, 0.3842], ["Si", 0.1667, 0.8333, 0.3842], ["Si", 0.0, 0.0, 0.3842], ["Si", 0.1667, 0.3333, 0.3842], ["Si", 0.3333, 0.6667, 0.3842], ["Si", 0.3333, 0.1667, 0.3842], ["Si", 0.5, 0.5, 0.3842], ["Si", 0.6667, 0.8333, 0.3842], ["Si", 0.5, 1.0, 0.3842], ["Si", 0.6667, 0.3333, 0.3842], ["Si", 0.8333, 0.6667, 0.3842], ["Si", 0.8333, 0.1667, 0.3842], ["C", 0.1667, 0.6667, 0.3702], ["C", 0.3333, 0.0, 0.3702], ["C", 0.1667, 0.1667, 0.3702], ["C", 0.3333, 0.5, 0.3702], ["C", 0.5, 0.8333, 0.3702], ["C", 0.5, 0.3333, 0.3702], ["C", 0.6667, 0.6667, 0.3702], ["C", 0.8333, 0.0, 0.3702], ["C", 0.6667, 0.1667, 0.3702], ["C", 0.8333, 0.5, 0.3702], ["C", 0.0, 0.8333, 0.3702], ["C", 0.0, 0.3333, 0.3702], ["H", 0.1667, 0.6667, 0.3465], ["H", 0.3333, 0.0, 0.3465], ["H", 0.1667, 0.1667, 0.3465], ["H", 0.3333, 0.5, 0.3465], ["H", 0.5, 0.8333, 0.3465], ["H", 0.5, 0.3333, 0.3465], ["H", 0.6667, 0.6667, 0.3465], ["H", 0.8333, 0.0, 0.3465], ["H", 0.6667, 0.1667, 0.3465], ["H", 0.8333, 0.5, 0.3465], ["H", 0.0, 0.8333, 0.3465], ["H", 0.0, 0.3333, 0.3465], ["Si", 0.003, 0.5035, 0.9951], ["Si", 0.1697, 0.8372, 0.0007], ["Si", 0.0009, 0.004, 0.9996], ["Si", 0.1674, 0.3349, 0.9986], ["Si", 0.3346, 0.6664, 0.9997], ["Si", 0.3318, 0.1701, 0.0021], ["Si", 0.4985, 0.5016, 1.0], ["Si", 0.6662, 0.8296, 0.999], ["Si", 0.5009, 0.0036, 0.0013], ["Si", 0.6688, 0.3323, 0.0001], ["Si", 0.8309, 0.6659, 0.9995], ["Si", 0.8288, 0.1641, 0.9993], ["C", 0.1659, 0.667, 0.0127], ["C", 0.3344, 0.0036, 0.0151], ["C", 0.1652, 0.1693, 0.0144], ["C", 0.3316, 0.4983, 0.0143], ["C", 0.5013, 0.8352, 0.0132], ["C", 0.5019, 0.3355, 0.0135], ["C", 0.6657, 0.6652, 0.0145], ["C", 0.8325, 0.9994, 0.0131], ["C", 0.6673, 0.1672, 0.0151], ["C", 0.8368, 0.5014, 0.0123], ["C", 0.9993, 0.8348, 0.0128], ["C", 0.9992, 0.3346, 0.0112], ["Si", 0.1658, 0.6659, 0.055], ["Si", 0.3337, 0.0005, 0.0564], ["Si", 0.1661, 0.1674, 0.056], ["Si", 0.3328, 0.4994, 0.0557], ["Si", 0.5004, 0.8335, 0.0554], ["Si", 0.5007, 0.3341, 0.0557], ["Si", 0.6663, 0.6663, 0.0558], ["Si", 0.833, 0.9998, 0.0553], ["Si", 0.667, 0.1667, 0.0562], ["Si", 0.8347, 0.5003, 0.0549], ["Si", 0.9995, 0.8336, 0.0554], ["Si", 0.0, 0.3343, 0.0545], ["C", 0.1667, 0.5, 0.0696], ["C", 0.3333, 0.8333, 0.0696], ["C", 0.1667, 1.0, 0.0696], ["C", 0.3333, 0.3333, 0.0696], ["C", 0.5, 0.6667, 0.0696], ["C", 0.5, 0.1667, 0.0696], ["C", 0.6667, 0.5, 0.0696], ["C", 0.8333, 0.8333, 0.0696], ["C", 0.6667, 1.0, 0.0696], ["C", 0.8333, 0.3333, 0.0696], ["C", 0.0, 0.6667, 0.0696], ["C", 0.0, 0.1667, 0.0696], ["Si", 0.1667, 0.5, 0.1116], ["Si", 0.3333, 0.8333, 0.1116], ["Si", 0.1667, 1.0, 0.1116], ["Si", 0.3333, 0.3333, 0.1116], ["Si", 0.5, 0.6667, 0.1116], ["Si", 0.5, 0.1667, 0.1116], ["Si", 0.6667, 0.5, 0.1116], ["Si", 0.8333, 0.8333, 0.1116], ["Si", 0.6667, 1.0, 0.1116], ["Si", 0.8333, 0.3333, 0.1116], ["Si", 0.0, 0.6667, 0.1116], ["Si", 0.0, 0.1667, 0.1116], ["C", 0.1667, 0.6667, 0.1256], ["C", 0.3333, 0.0, 0.1256], ["C", 0.1667, 0.1667, 0.1256], ["C", 0.3333, 0.5, 0.1256], ["C", 0.5, 0.8333, 0.1256], ["C", 0.5, 0.3333, 0.1256], ["C", 0.6667, 0.6667, 0.1256], ["C", 0.8333, 0.0, 0.1256], ["C", 0.6667, 0.1667, 0.1256], ["C", 0.8333, 0.5, 0.1256], ["C", 0.0, 0.8333, 0.1256], ["C", 0.0, 0.3333, 0.1256], ["Si", 0.1667, 0.6667, 0.1675], ["Si", 0.3333, 0.0, 0.1675], ["Si", 0.1667, 0.1667, 0.1675], ["Si", 0.3333, 0.5, 0.1675], ["Si", 0.5, 0.8333, 0.1675], ["Si", 0.5, 0.3333, 0.1675], ["Si", 0.6667, 0.6667, 0.1675], ["Si", 0.8333, 0.0, 0.1675], ["Si", 0.6667, 0.1667, 0.1675], ["Si", 0.8333, 0.5, 0.1675], ["Si", 0.0, 0.8333, 0.1675], ["Si", 0.0, 0.3333, 0.1675], ["C", 1.0, 0.5, 0.1813], ["C", 0.1667, 0.8333, 0.1813], ["C", 0.0, 0.0, 0.1813], ["C", 0.1667, 0.3333, 0.1813], ["C", 0.3333, 0.6667, 0.1813], ["C", 0.3333, 0.1667, 0.1813], ["C", 0.5, 0.5, 0.1813], ["C", 0.6667, 0.8333, 0.1813], ["C", 0.5, 1.0, 0.1813], ["C", 0.6667, 0.3333, 0.1813], ["C", 0.8333, 0.6667, 0.1813], ["C", 0.8333, 0.1667, 0.1813], ["Si", 1.0, 0.5, 0.2233], ["Si", 0.1667, 0.8333, 0.2233], ["Si", 0.0, 0.0, 0.2233], ["Si", 0.1667, 0.3333, 0.2233], ["Si", 0.3333, 0.6667, 0.2233], ["Si", 0.3333, 0.1667, 0.2233], ["Si", 0.5, 0.5, 0.2233], ["Si", 0.6667, 0.8333, 0.2233], ["Si", 0.5, 1.0, 0.2233], ["Si", 0.6667, 0.3333, 0.2233], ["Si", 0.8333, 0.6667, 0.2233], ["Si", 0.8333, 0.1667, 0.2233], ["C", 0.1667, 0.6667, 0.2372], ["C", 0.3333, 0.0, 0.2372], ["C", 0.1667, 0.1667, 0.2372], ["C", 0.3333, 0.5, 0.2372], ["C", 0.5, 0.8333, 0.2372], ["C", 0.5, 0.3333, 0.2372], ["C", 0.6667, 0.6667, 0.2372], ["C", 0.8333, 0.0, 0.2372], ["C", 0.6667, 0.1667, 0.2372], ["C", 0.8333, 0.5, 0.2372], ["C", 0.0, 0.8333, 0.2372], ["C", 0.0, 0.3333, 0.2372], ["H", 0.1667, 0.6667, 0.261], ["H", 0.3333, 0.0, 0.261], ["H", 0.1667, 0.1667, 0.261], ["H", 0.3333, 0.5, 0.261], ["H", 0.5, 0.8333, 0.261], ["H", 0.5, 0.3333, 0.261], ["H", 0.6667, 0.6667, 0.261], ["H", 0.8333, 0.0, 0.261], ["H", 0.6667, 0.1667, 0.261], ["H", 0.8333, 0.5, 0.261], ["H", 0.0, 0.8333, 0.261], ["H", 0.0, 0.3333, 0.261], ["N", 0.3783, 0.5554, 0.7599], ["Ta", 0.3139, 0.8374, 0.6721], ["O", 0.8572, 0.744, 0.7708], ["O", 0.1919, 0.8639, 0.9652], ["Ta", 0.4994, 0.678, 0.6741], ["O", 0.969, 0.1187, 0.9054], ["O", 0.1657, 0.2134, 0.8527], ["O", 0.6744, 0.49, 0.7412], ["N", 0.5007, 0.0025, 0.6454], ["O", 0.8272, 0.328, 0.9143], ["N", 0.4903, 0.8397, 0.6927], ["N", 0.1844, 0.0156, 0.9132], ["O", 0.3472, 0.6821, 0.6448], ["O", 0.4919, 0.5081, 0.9635], ["Ta", 0.7544, 0.6984, 0.7368], ["O", 0.932, 0.2223, 0.8216], ["O", 0.8261, 0.5062, 0.6955], ["O", 0.1669, 0.941, 0.8518], ["Ta", 0.1883, 0.8475, 0.8842], ["N", 0.8992, 0.8263, 0.7075], ["O", 0.1339, 0.1281, 0.6922], ["Al", 0.9196, 0.8022, 0.8078], ["O", 0.515, 0.5214, 0.6444], ["O", 0.9832, 0.9758, 0.6435], ["Al", 0.0049, 0.5534, 0.7075], ["O", 0.3457, 0.7963, 0.7752], ["O", 0.0364, 0.3947, 0.8787], ["O", 0.0643, 0.7625, 0.8036], ["O", 0.4802, 0.6462, 0.8132], ["O", 0.8154, 0.661, 0.9633], ["O", 0.2992, 0.3297, 0.9152], ["Ta", 0.6794, 0.1836, 0.936], ["O", 0.6369, 0.7771, 0.7465], ["O", 0.3183, 0.1679, 0.9653], ["Al", 0.9963, 0.3487, 0.658], ["N", 0.4885, 0.4848, 0.8633], ["O", 0.4101, 0.1997, 0.8648], ["O", 0.8172, 0.3046, 0.7429], ["O", 0.5038, 0.1765, 0.9192], ["Al", 0.2632, 0.1289, 0.8384], ["O", 0.9947, 0.4948, 0.6416], ["O", 0.3261, 0.2509, 0.7338], ["O", 0.5815, 0.8011, 0.8713], ["Ta", 0.6782, 0.6647, 0.9361], ["Ta", 0.1608, 0.779, 0.769], ["O", 0.8471, 0.0836, 0.7009], ["Ta", 0.9414, 0.9827, 0.6843], ["Ta", 0.2838, 0.4112, 0.7333], ["O", 0.8038, 0.153, 0.9632], ["Ta", 0.6543, 0.3062, 0.7289], ["O", 0.3226, 0.0028, 0.6937], ["O", 0.5287, 0.3309, 0.6926], ["O", 0.3372, 0.6504, 0.9646], ["O", 0.6505, 0.1696, 0.6972], ["Ta", 0.6433, 0.0203, 0.673], ["O", 0.3181, 0.7792, 0.8685], ["O", 0.3088, 0.1581, 0.8015], ["Al", 0.3343, 0.1392, 0.7652], ["O", 0.0115, 0.5103, 0.9581], ["O", 0.9937, 0.3864, 0.6955], ["O", 0.0854, 0.3036, 0.7417], ["O", 0.0436, 0.6263, 0.7436], ["O", 0.1894, 0.8391, 0.6418], ["O", 0.5, 0.0234, 0.9648], ["O", 0.1802, 0.3371, 0.9613], ["N", 0.6654, 0.8482, 0.6496], ["O", 0.5096, 0.1778, 0.7527], ["O", 0.3413, 0.5074, 0.6956], ["O", 0.6345, 0.4902, 0.914], ["Al", 0.7679, 0.9567, 0.8946], ["O", 0.6323, 0.6277, 0.6934], ["O", 0.3391, 0.8776, 0.9169], ["O", 0.0155, 0.0299, 0.9632], ["O", 0.6571, 0.9207, 0.7981], ["O", 0.8191, 0.653, 0.6427], ["Ta", 0.4334, 0.7753, 0.9008], ["O", 0.6701, 0.8092, 0.9635], ["Ta", 0.3306, 0.0238, 0.9412], ["Ta", 0.464, 0.3495, 0.8922], ["O", 0.7827, 0.8096, 0.9083], ["O", 0.2386, 0.5776, 0.9141], ["O", 0.2122, 0.9571, 0.7535], ["O", 0.666, 0.3585, 0.6421], ["O", 0.9492, 0.9741, 0.8098], ["Ta", 0.3313, 0.1761, 0.6878], ["O", 0.8223, 0.0308, 0.8587], ["O", 0.3319, 0.179, 0.6458], ["O", 0.7737, 0.6954, 0.8324], ["N", 0.0314, 0.6663, 0.8958], ["Ta", 0.1231, 0.1446, 0.9304], ["O", 0.8332, 0.1801, 0.6447], ["O", 0.1648, 0.6879, 0.6916], ["O", 0.1377, 0.3278, 0.6439], ["Al", 0.3335, 0.5092, 0.9422], ["Ta", 0.5946, 0.6616, 0.8457], ["Ta", 0.6902, 0.5071, 0.6691], ["O", 0.6742, 0.3168, 0.9643], ["Ta", 0.4994, 0.7522, 0.778], ["O", 0.4894, 0.6443, 0.9189], ["Ta", 0.0303, 0.5068, 0.9138], ["Al", 0.8247, 0.0272, 0.8164], ["O", 0.6263, 0.9803, 0.9121], ["Ta", 0.003, 0.2254, 0.8591], ["Al", 0.9239, 0.2503, 0.7236]]}, "structure_after_r2scan": {"lattice_angstrom": [[9.228, 5.328, 0.0], [-9.228, 5.328, 0.0], [0.0, 0.0, 45.111]], "sites_fractional": [["Si", 0.9986, 0.5007, 0.6063], ["Si", 0.1688, 0.834, 0.6061], ["Si", 0.9987, 0.9968, 0.6074], ["Si", 0.1618, 0.3315, 0.6082], ["Si", 0.3346, 0.668, 0.6074], ["Si", 0.3324, 0.1682, 0.6082], ["Si", 0.5014, 0.5032, 0.6076], ["Si", 0.6696, 0.8375, 0.611], ["Si", 0.4985, 0.0005, 0.6076], ["Si", 0.6663, 0.3359, 0.6063], ["Si", 0.8323, 0.6655, 0.6066], ["Si", 0.832, 0.1677, 0.6071], ["C", 0.168, 0.6668, 0.5933], ["C", 0.3338, 0.0033, 0.5935], ["C", 0.1656, 0.1661, 0.5945], ["C", 0.3322, 0.4993, 0.5948], ["C", 0.5017, 0.8342, 0.5942], ["C", 0.4981, 0.3346, 0.5939], ["C", 0.6673, 0.6705, 0.5942], ["C", 0.8333, 0.001, 0.5945], ["C", 0.6657, 0.1677, 0.5939], ["C", 0.8329, 0.501, 0.5925], ["C", 0.0001, 0.8317, 0.5936], ["C", 0.9979, 0.3328, 0.5928], ["Si", 0.1672, 0.6665, 0.5515], ["Si", 0.3337, 0.0009, 0.5517], ["Si", 0.1664, 0.1665, 0.5521], ["Si", 0.333, 0.4998, 0.5521], ["Si", 0.5008, 0.8333, 0.5522], ["Si", 0.4992, 0.3334, 0.5518], ["Si", 0.6666, 0.6679, 0.5521], ["Si", 0.8327, 0.9997, 0.5522], ["Si", 0.6666, 0.1668, 0.5517], ["Si", 0.8332, 0.5001, 0.5512], ["Si", 0.9998, 0.8327, 0.5516], ["Si", 0.9994, 0.3327, 0.5514], ["C", 0.1667, 0.5, 0.5378], ["C", 0.3333, 0.8333, 0.5378], ["C", 0.1667, 1.0, 0.5378], ["C", 0.3333, 0.3333, 0.5378], ["C", 0.5, 0.6667, 0.5378], ["C", 0.5, 0.1667, 0.5378], ["C", 0.6667, 0.5, 0.5378], ["C", 0.8333, 0.8333, 0.5378], ["C", 0.6667, 1.0, 0.5378], ["C", 0.8333, 0.3333, 0.5378], ["C", 0.0, 0.6667, 0.5378], ["C", 0.0, 0.1667, 0.5378], ["Si", 0.1667, 0.5, 0.4959], ["Si", 0.3333, 0.8333, 0.4959], ["Si", 0.1667, 1.0, 0.4959], ["Si", 0.3333, 0.3333, 0.4959], ["Si", 0.5, 0.6667, 0.4959], ["Si", 0.5, 0.1667, 0.4959], ["Si", 0.6667, 0.5, 0.4959], ["Si", 0.8333, 0.8333, 0.4959], ["Si", 0.6667, 1.0, 0.4959], ["Si", 0.8333, 0.3333, 0.4959], ["Si", 0.0, 0.6667, 0.4959], ["Si", 0.0, 0.1667, 0.4959], ["C", 0.1667, 0.6667, 0.4819], ["C", 0.3333, 0.0, 0.4819], ["C", 0.1667, 0.1667, 0.4819], ["C", 0.3333, 0.5, 0.4819], ["C", 0.5, 0.8333, 0.4819], ["C", 0.5, 0.3333, 0.4819], ["C", 0.6667, 0.6667, 0.4819], ["C", 0.8333, 0.0, 0.4819], ["C", 0.6667, 0.1667, 0.4819], ["C", 0.8333, 0.5, 0.4819], ["C", 0.0, 0.8333, 0.4819], ["C", 0.0, 0.3333, 0.4819], ["Si", 0.1667, 0.6667, 0.44], ["Si", 0.3333, 0.0, 0.44], ["Si", 0.1667, 0.1667, 0.44], ["Si", 0.3333, 0.5, 0.44], ["Si", 0.5, 0.8333, 0.44], ["Si", 0.5, 0.3333, 0.44], ["Si", 0.6667, 0.6667, 0.44], ["Si", 0.8333, 0.0, 0.44], ["Si", 0.6667, 0.1667, 0.44], ["Si", 0.8333, 0.5, 0.44], ["Si", 0.0, 0.8333, 0.44], ["Si", 0.0, 0.3333, 0.44], ["C", 1.0, 0.5, 0.4262], ["C", 0.1667, 0.8333, 0.4262], ["C", 0.0, 0.0, 0.4262], ["C", 0.1667, 0.3333, 0.4262], ["C", 0.3333, 0.6667, 0.4262], ["C", 0.3333, 0.1667, 0.4262], ["C", 0.5, 0.5, 0.4262], ["C", 0.6667, 0.8333, 0.4262], ["C", 0.5, 1.0, 0.4262], ["C", 0.6667, 0.3333, 0.4262], ["C", 0.8333, 0.6667, 0.4262], ["C", 0.8333, 0.1667, 0.4262], ["Si", 1.0, 0.5, 0.3842], ["Si", 0.1667, 0.8333, 0.3842], ["Si", 0.0, 0.0, 0.3842], ["Si", 0.1667, 0.3333, 0.3842], ["Si", 0.3333, 0.6667, 0.3842], ["Si", 0.3333, 0.1667, 0.3842], ["Si", 0.5, 0.5, 0.3842], ["Si", 0.6667, 0.8333, 0.3842], ["Si", 0.5, 1.0, 0.3842], ["Si", 0.6667, 0.3333, 0.3842], ["Si", 0.8333, 0.6667, 0.3842], ["Si", 0.8333, 0.1667, 0.3842], ["C", 0.1667, 0.6667, 0.3702], ["C", 0.3333, 0.0, 0.3702], ["C", 0.1667, 0.1667, 0.3702], ["C", 0.3333, 0.5, 0.3702], ["C", 0.5, 0.8333, 0.3702], ["C", 0.5, 0.3333, 0.3702], ["C", 0.6667, 0.6667, 0.3702], ["C", 0.8333, 0.0, 0.3702], ["C", 0.6667, 0.1667, 0.3702], ["C", 0.8333, 0.5, 0.3702], ["C", 0.0, 0.8333, 0.3702], ["C", 0.0, 0.3333, 0.3702], ["H", 0.1667, 0.6667, 0.3465], ["H", 0.3333, 0.0, 0.3465], ["H", 0.1667, 0.1667, 0.3465], ["H", 0.3333, 0.5, 0.3465], ["H", 0.5, 0.8333, 0.3465], ["H", 0.5, 0.3333, 0.3465], ["H", 0.6667, 0.6667, 0.3465], ["H", 0.8333, 0.0, 0.3465], ["H", 0.6667, 0.1667, 0.3465], ["H", 0.8333, 0.5, 0.3465], ["H", 0.0, 0.8333, 0.3465], ["H", 0.0, 0.3333, 0.3465], ["Si", 0.0024, 0.5003, 0.9956], ["Si", 0.1689, 0.8335, 0.0011], ["Si", 0.0005, 0.0016, 0.0002], ["Si", 0.1676, 0.3326, 0.9991], ["Si", 0.3339, 0.6639, 0.9999], ["Si", 0.3311, 0.167, 0.0019], ["Si", 0.4982, 0.4996, 0.0004], ["Si", 0.6664, 0.827, 0.999], ["Si", 0.5008, 0.0006, 0.0016], ["Si", 0.6689, 0.3301, 0.0003], ["Si", 0.8307, 0.6632, 0.0], ["Si", 0.8285, 0.161, 0.9996], ["C", 0.1657, 0.6645, 0.0129], ["C", 0.3339, 0.0011, 0.0151], ["C", 0.1656, 0.1672, 0.0145], ["C", 0.3315, 0.4966, 0.0146], ["C", 0.5011, 0.8327, 0.0132], ["C", 0.5013, 0.3329, 0.0132], ["C", 0.6657, 0.6631, 0.0147], ["C", 0.8322, 0.997, 0.0133], ["C", 0.667, 0.165, 0.0152], ["C", 0.8364, 0.499, 0.0125], ["C", 0.9993, 0.8326, 0.0129], ["C", 0.999, 0.3319, 0.0113], ["Si", 0.1657, 0.6654, 0.0551], ["Si", 0.3336, 0.0002, 0.0564], ["Si", 0.1663, 0.1671, 0.0561], ["Si", 0.3327, 0.4991, 0.0558], ["Si", 0.5004, 0.8331, 0.0554], ["Si", 0.5005, 0.3335, 0.0556], ["Si", 0.6662, 0.6659, 0.0559], ["Si", 0.8328, 0.9992, 0.0554], ["Si", 0.6669, 0.1663, 0.0563], ["Si", 0.8346, 0.4998, 0.055], ["Si", 0.9995, 0.8331, 0.0554], ["Si", 0.9999, 0.3336, 0.0546], ["C", 0.1667, 0.5, 0.0696], ["C", 0.3333, 0.8333, 0.0696], ["C", 0.1667, 1.0, 0.0696], ["C", 0.3333, 0.3333, 0.0696], ["C", 0.5, 0.6667, 0.0696], ["C", 0.5, 0.1667, 0.0696], ["C", 0.6667, 0.5, 0.0696], ["C", 0.8333, 0.8333, 0.0696], ["C", 0.6667, 1.0, 0.0696], ["C", 0.8333, 0.3333, 0.0696], ["C", 0.0, 0.6667, 0.0696], ["C", 0.0, 0.1667, 0.0696], ["Si", 0.1667, 0.5, 0.1116], ["Si", 0.3333, 0.8333, 0.1116], ["Si", 0.1667, 1.0, 0.1116], ["Si", 0.3333, 0.3333, 0.1116], ["Si", 0.5, 0.6667, 0.1116], ["Si", 0.5, 0.1667, 0.1116], ["Si", 0.6667, 0.5, 0.1116], ["Si", 0.8333, 0.8333, 0.1116], ["Si", 0.6667, 1.0, 0.1116], ["Si", 0.8333, 0.3333, 0.1116], ["Si", 0.0, 0.6667, 0.1116], ["Si", 0.0, 0.1667, 0.1116], ["C", 0.1667, 0.6667, 0.1256], ["C", 0.3333, 0.0, 0.1256], ["C", 0.1667, 0.1667, 0.1256], ["C", 0.3333, 0.5, 0.1256], ["C", 0.5, 0.8333, 0.1256], ["C", 0.5, 0.3333, 0.1256], ["C", 0.6667, 0.6667, 0.1256], ["C", 0.8333, 0.0, 0.1256], ["C", 0.6667, 0.1667, 0.1256], ["C", 0.8333, 0.5, 0.1256], ["C", 0.0, 0.8333, 0.1256], ["C", 0.0, 0.3333, 0.1256], ["Si", 0.1667, 0.6667, 0.1675], ["Si", 0.3333, 0.0, 0.1675], ["Si", 0.1667, 0.1667, 0.1675], ["Si", 0.3333, 0.5, 0.1675], ["Si", 0.5, 0.8333, 0.1675], ["Si", 0.5, 0.3333, 0.1675], ["Si", 0.6667, 0.6667, 0.1675], ["Si", 0.8333, 0.0, 0.1675], ["Si", 0.6667, 0.1667, 0.1675], ["Si", 0.8333, 0.5, 0.1675], ["Si", 0.0, 0.8333, 0.1675], ["Si", 0.0, 0.3333, 0.1675], ["C", 1.0, 0.5, 0.1813], ["C", 0.1667, 0.8333, 0.1813], ["C", 0.0, 0.0, 0.1813], ["C", 0.1667, 0.3333, 0.1813], ["C", 0.3333, 0.6667, 0.1813], ["C", 0.3333, 0.1667, 0.1813], ["C", 0.5, 0.5, 0.1813], ["C", 0.6667, 0.8333, 0.1813], ["C", 0.5, 1.0, 0.1813], ["C", 0.6667, 0.3333, 0.1813], ["C", 0.8333, 0.6667, 0.1813], ["C", 0.8333, 0.1667, 0.1813], ["Si", 1.0, 0.5, 0.2233], ["Si", 0.1667, 0.8333, 0.2233], ["Si", 0.0, 0.0, 0.2233], ["Si", 0.1667, 0.3333, 0.2233], ["Si", 0.3333, 0.6667, 0.2233], ["Si", 0.3333, 0.1667, 0.2233], ["Si", 0.5, 0.5, 0.2233], ["Si", 0.6667, 0.8333, 0.2233], ["Si", 0.5, 1.0, 0.2233], ["Si", 0.6667, 0.3333, 0.2233], ["Si", 0.8333, 0.6667, 0.2233], ["Si", 0.8333, 0.1667, 0.2233], ["C", 0.1667, 0.6667, 0.2372], ["C", 0.3333, 0.0, 0.2372], ["C", 0.1667, 0.1667, 0.2372], ["C", 0.3333, 0.5, 0.2372], ["C", 0.5, 0.8333, 0.2372], ["C", 0.5, 0.3333, 0.2372], ["C", 0.6667, 0.6667, 0.2372], ["C", 0.8333, 0.0, 0.2372], ["C", 0.6667, 0.1667, 0.2372], ["C", 0.8333, 0.5, 0.2372], ["C", 0.0, 0.8333, 0.2372], ["C", 0.0, 0.3333, 0.2372], ["H", 0.1667, 0.6667, 0.261], ["H", 0.3333, 0.0, 0.261], ["H", 0.1667, 0.1667, 0.261], ["H", 0.3333, 0.5, 0.261], ["H", 0.5, 0.8333, 0.261], ["H", 0.5, 0.3333, 0.261], ["H", 0.6667, 0.6667, 0.261], ["H", 0.8333, 0.0, 0.261], ["H", 0.6667, 0.1667, 0.261], ["H", 0.8333, 0.5, 0.261], ["H", 0.0, 0.8333, 0.261], ["H", 0.0, 0.3333, 0.261], ["N", 0.3735, 0.5337, 0.7587], ["Ta", 0.3114, 0.8296, 0.6717], ["O", 0.8712, 0.7369, 0.7694], ["O", 0.191, 0.8558, 0.9653], ["Ta", 0.495, 0.6677, 0.6744], ["O", 0.973, 0.1169, 0.9072], ["O", 0.1655, 0.2061, 0.8529], ["O", 0.6725, 0.48, 0.7418], ["N", 0.4993, 0.9963, 0.6456], ["O", 0.8266, 0.3202, 0.9145], ["N", 0.4878, 0.8313, 0.6929], ["N", 0.1853, 0.0112, 0.9139], ["O", 0.3463, 0.6769, 0.6449], ["O", 0.491, 0.5061, 0.9639], ["Ta", 0.7579, 0.6889, 0.7369], ["O", 0.9183, 0.1968, 0.8233], ["O", 0.8253, 0.5027, 0.6958], ["O", 0.1615, 0.9305, 0.8521], ["Ta", 0.188, 0.8374, 0.8839], ["N", 0.8977, 0.8213, 0.707], ["O", 0.1307, 0.1219, 0.6922], ["Al", 0.9233, 0.7874, 0.8075], ["O", 0.5149, 0.5173, 0.6445], ["O", 0.9893, 0.9736, 0.6432], ["Al", 0.004, 0.5452, 0.7073], ["O", 0.3442, 0.7731, 0.7775], ["O", 0.0331, 0.3833, 0.8791], ["O", 0.0649, 0.7426, 0.8045], ["O", 0.4568, 0.599, 0.8131], ["O", 0.8155, 0.6555, 0.9638], ["O", 0.3039, 0.3266, 0.9155], ["Ta", 0.6799, 0.1796, 0.9367], ["O", 0.6372, 0.7595, 0.7491], ["O", 0.3154, 0.1606, 0.9648], ["Al", 0.995, 0.3428, 0.6578], ["N", 0.5048, 0.477, 0.8646], ["O", 0.4063, 0.1867, 0.8652], ["O", 0.8136, 0.2947, 0.7431], ["O", 0.5043, 0.171, 0.9193], ["Al", 0.26, 0.1177, 0.8388], ["O", 0.9937, 0.4897, 0.6419], ["O", 0.3206, 0.2335, 0.7342], ["O", 0.5661, 0.7792, 0.8687], ["Ta", 0.6769, 0.6552, 0.9368], ["Ta", 0.1616, 0.7604, 0.77], ["O", 0.844, 0.0756, 0.7011], ["Ta", 0.9356, 0.9749, 0.6834], ["Ta", 0.2762, 0.3913, 0.7321], ["O", 0.8021, 0.1461, 0.9635], ["Ta", 0.6501, 0.2957, 0.7293], ["O", 0.3199, 0.9941, 0.6937], ["O", 0.5242, 0.3226, 0.693], ["O", 0.3348, 0.6465, 0.9649], ["O", 0.6475, 0.1608, 0.6976], ["Ta", 0.6411, 0.0119, 0.673], ["O", 0.3113, 0.7672, 0.8682], ["O", 0.3089, 0.1454, 0.802], ["Al", 0.3318, 0.1244, 0.7657], ["O", 0.0108, 0.5037, 0.9585], ["O", 0.9911, 0.3777, 0.6955], ["O", 0.08, 0.2905, 0.7419], ["O", 0.0465, 0.6106, 0.7437], ["O", 0.1869, 0.8344, 0.642], ["O", 0.4998, 0.0193, 0.965], ["O", 0.1825, 0.3335, 0.9616], ["N", 0.6706, 0.8471, 0.6503], ["O", 0.5098, 0.168, 0.7538], ["O", 0.339, 0.4987, 0.6951], ["O", 0.6316, 0.4785, 0.9162], ["Al", 0.7868, 0.9596, 0.8989], ["O", 0.6299, 0.6211, 0.694], ["O", 0.3432, 0.8739, 0.9159], ["O", 0.0153, 0.0264, 0.9637], ["O", 0.6492, 0.8749, 0.8042], ["O", 0.8177, 0.6478, 0.6432], ["Ta", 0.4398, 0.7709, 0.8994], ["O", 0.6714, 0.8051, 0.9636], ["Ta", 0.3292, 0.0123, 0.9414], ["Ta", 0.4651, 0.3351, 0.8932], ["O", 0.7827, 0.7997, 0.9089], ["O", 0.2376, 0.5675, 0.9142], ["O", 0.2164, 0.9399, 0.755], ["O", 0.6642, 0.3522, 0.6424], ["O", 0.9522, 0.959, 0.8104], ["Ta", 0.3262, 0.1658, 0.6872], ["O", 0.8265, 0.0106, 0.8613], ["O", 0.3314, 0.1723, 0.6454], ["O", 0.7721, 0.6805, 0.8307], ["N", 0.0315, 0.6593, 0.8971], ["Ta", 0.1314, 0.143, 0.932], ["O", 0.833, 0.1753, 0.6447], ["O", 0.164, 0.6801, 0.6914], ["O", 0.1383, 0.3253, 0.6439], ["Al", 0.3339, 0.5077, 0.9424], ["Ta", 0.5929, 0.647, 0.8439], ["Ta", 0.688, 0.5008, 0.6691], ["O", 0.6759, 0.313, 0.9645], ["Ta", 0.4905, 0.7196, 0.7801], ["O", 0.4896, 0.6411, 0.9193], ["Ta", 0.031, 0.4992, 0.9143], ["Al", 0.8216, 0.0006, 0.8196], ["O", 0.6302, 0.971, 0.9117], ["Ta", 0.0008, 0.2131, 0.8602], ["Al", 0.9202, 0.2411, 0.7235]]}, "definitions": "The barrier for holes is the channel's valence edge less the insulator's, and that for electrons is the insulator's conduction edge less the channel's. By our own rule, the glass's valence edge passes over one filled level for every 20 anions, which in oxides usually puts it 0.2 to 0.7 eV under the highest, and with nitrogen can put it further. Its conduction edge passes over up to as many empty levels that are spread over fewer than ten atoms.", "run_times": ["r²SCAN and HSE06 on the channel's crystal (8 atoms): 8 s on 16 vCPUs (Intel Xeon).", "melt, quench and vibrations of the glass with PET-MAD, 6 runs (102 atoms): 2,187 to 3,170 s each on 4 vCPUs (AMD EPYC).", "r²SCAN relaxation of the glass in the DFT code, 6 runs (102 atoms): 123 to 400 s each on 16 vCPUs (AMD EPYC, Intel Xeon).", "levels of the glass in the DFT code, once with HSE06 and twice with dielectric-dependent PBE0, 6 runs (102 atoms): 228 to 389 s each on 16 vCPUs (AMD EPYC, Intel Xeon).", "melt and quench of the insulator on the channel with PET-MAD, 10 runs (272 atoms): 1,093 to 1,656 s each on 16 vCPUs (AMD EPYC, Intel Xeon).", "r²SCAN relaxation of the stack in the DFT code, 10 runs (368 atoms): 179 to 360 s each on 16 vCPUs (AMD EPYC, Intel Xeon)."]}